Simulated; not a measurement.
{"formula": "CuInW2O8", "space_group": "C2/c", "property": "point defect", "of": {"defect": "interstitial O"}, "method": {"name": "r²SCAN supercell at one k-point, searched from several starting structures in PBEsol, corrected for its size, and set against HSE06's band edges", "program": "VASP 6.6.1, with our DFT code for the band edges and the permittivity, and pydefect 0.10.1 for the correction"}, "notes": ["Charges from 0 to −2 were calculated, in a supercell of 96 atoms whose images lie 9.9 Å apart. There, at one mean-value k-point, away from Γ, VASP relaxed nine defect structures with PBEsol, and then, with r²SCAN, the best at each charge that the defect held. A relaxation stops, often at its first step in the second functional, once it is predicted to gain under 4 meV more in the first or 8 meV in the second, and that gain is counted. One that runs out of steps may have up to 50 meV left. The size correction (after Kumagai and Oba) uses a static permittivity of 14 to 22 by axis.", "O₂ is taken as no richer than at 1000 K and 1 bar, and all else is at 0 K.", "The remaining notes are on the crystal's structure and ground state.", "r²SCAN puts Cu's and Ag's filled d levels too high, so such a compound's gap is typically 0.8 to 1.5 eV too narrow, and can close."], "caution": "Some of these results are doubtful; see the notes after them.", "structure": {"cell": {"a": 9.583, "b": 11.667, "c": 4.97, "beta": 91.46}, "sites": [["Cu", "4e", 0, 0.1554, 0.25], ["In", "4e", 0, 0.6619, 0.25], ["W", "8f", 0.2412, 0.0883, 0.7474], ["O", "8f", 0.1187, 0.1877, 0.5963], ["O", "8f", 0.1292, 0.3178, 0.1024], ["O", "8f", 0.1454, 0.4474, 0.5618], ["O", "8f", 0.1419, 0.0502, 0.0563]], "relaxed_in": "r²SCAN", "starting_structure": "a measured one from the Crystallography Open Database"}, "values": {"host_band_gap_eV": 1.68, "stable_charges": [0, -2], "further_charges_may_be_stable": true, "transition_levels": [{"charges": "0/-2", "above_valence_band_eV": 0.3, "below_conduction_band_eV": 1.38}], "formation_energy_with_fermi_level_at_valence_band_top_eV": {"0": 3.42, "-2": 4.02}, "formation_energy_with_fermi_level_in_mid_gap_eV": 2.33, "growth_for_these_energies": {"favours_the_defect": "most", "chemical_potentials_from_elements_at_0_K_eV": {"O": -1.35}, "in_equilibrium_with": ["solid CuO from the Materials Project", "solid WO₃ from the Materials Project", "solid In₂WO₆ (structure by analogy)"]}, "opposite_growth": {"chemical_potentials_from_elements_at_0_K_eV": {"O": -1.74}, "in_equilibrium_with": ["elemental Cu", "solid WO₃ from the Materials Project", "solid In₂WO₆ (structure by analogy)"], "adds_to_formation_energy_eV": 0.39}}, "ground_state": {"method": "r²SCAN", "program": "our DFT code", "energy_above_hull_meV_per_atom": 0, "magnetic_order": "none"}, "notes_on_the_results": {"notes": ["Aligned by the mean electrostatic potential, HSE06's valence-band top lies 0.67 eV below r²SCAN's, and its conduction-band bottom 0.21 eV above r²SCAN's, whose gap is 0.80 eV with the supercell's settings. These values leave out spin–orbit coupling, which hardly changes the ground state's gap. Unless it is said below, a deep level stays put while those edges move, so its depth changes by that edge's shift.", "The level (0/−2) is where those two charges cross, but the charge −1 may be stable between them, since no state was found that holds its hole, but with a calculated band mass of 2.1 free-electron masses that would be bound too tightly for a hydrogen-like model. The charge of 0 may not be stable at all, since the state at a charge of −1 may lie lower.", "At a charge of −2, it has 1 W at 1.83 Å and 1 In at 2.10 Å, and one O atom has moved 1.1 Å away from it. At a charge of 0, it has 1 O at 1.46 Å, and one O atom has moved 0.7 Å away from it.", "From its element at 0 K, whatever else that would form, it costs 1.35 eV less.", "No run was made at a positive charge, since the search stops where PBEsol shows no level of the defect's own for more holes, so such a state isn't ruled out.", "These further numbers aren't settled. With a calculated band mass of 2.1 free-electron masses, a hydrogen-like model would bind the hole at a charge of −1 by roughly 0.36 eV, though it doesn't hold for so tight an orbit.", "The level (0/−2) lies inside r²SCAN's own valence band, and would leave the gap if it moved with that edge to HSE06's. Only its likeliest places were calculated, so a lower one may have been missed. Only the nearest neighbours are listed, so longer bonds may be left out."], "on_the_method": {"known_error": "This sort of defect wasn't checked systematically, but donors' levels deeper than 0.1 eV were 0.4 eV from measured ones on average, and anion vacancies' 0.6 eV; formation energies were 0.5 eV off for Schottky and Frenkel pairs, nearly all in halides, and a like calculation of neutral oxygen vacancies was 0.8 eV off."}}, "run_times": {"this_property": ["Our DFT code, r²SCAN single point (24 atoms, 36 k-points): 14 s on 4 vCPUs (AMD EPYC).", "Our DFT code, HSE06 single point with band energies (24 atoms, 54 k-points, bands at 4 k-points): 4.3 min on 16 vCPUs (AMD EPYC).", "Our DFT code, r²SCAN single point with band energies (24 atoms, 90 k-points, bands at 4 k-points): 10 s on 16 vCPUs (AMD EPYC).", "Our DFT code, r²SCAN DFPT Γ-point phonons, permittivity and Born charges with their ground state (24 atoms, 80 k-points, further k-points of its own for the field's response): 4.9 min on 16 vCPUs (AMD EPYC).", "pydefect, finite-size charge corrections, 6 runs: 2 s each on 4 vCPUs (Intel Xeon), summing to 12 s.", "Its runs, timed or not, include those on the perfect crystal, and any on an element, but not those behind its hull of competing phases."]}}